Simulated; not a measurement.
{"formula": "ZnP2O6", "space_group": "C2/c", "property": "point defect", "of": {"defect": "F on O's site", "site": ["O", "8f", 0.1495, 0.2571, 0.191]}, "method": {"name": "HSE06 supercell at one k-point, with the atoms held where r²SCAN left them after a search in PBEsol, and corrected for its size", "program": "VASP 6.6.1, with our DFT code for the band gap and the permittivities, and pydefect 0.10.1 for the correction"}, "notes": ["Only the nearest neighbours are listed, so longer bonds may be left out.", "The remaining notes are on the crystal's structure and ground state.", "The gap in r²SCAN is typically 20 to 30% too narrow, by our tests."], "caution": "Some of these results are doubtful; see the notes after them.", "values": {"host_band_gap_eV": 7.08, "stable_charges": [1, -1], "transition_levels": [{"charges": "+1/-1", "above_valence_band_eV": 4.93, "below_conduction_band_eV": 2.15}]}, "structure": {"cell": {"a": 9.752, "b": 8.874, "c": 4.982, "beta": 108.44}, "sites": [["Zn", "4e", 0, 0.117, 0.25], ["P", "8f", 0.2132, 0.4101, 0.241], ["O", "8f", 0.125, 0.0734, 0.6578], ["O", "8f", 0.148, 0.494, 0.4584], ["O", "8f", 0.1495, 0.2571, 0.191]], "relaxed_in": "r²SCAN", "starting_structure": "a measured one from the Crystallography Open Database"}, "ground_state": {"method": "r²SCAN", "program": "our DFT code", "energy_above_hull_meV_per_atom": 0, "magnetic_order": "none"}, "notes_on_the_results": {"notes": ["Charges from +1 to −1 were calculated, in a supercell of 72 atoms whose images lie 9.8 Å apart. There, at one mean-value k-point, away from Γ, VASP relaxed 13 defect structures with PBEsol, and then, with r²SCAN, the best at each charge that the defect held. A relaxation stops, often at its first step in the second functional, once it is predicted to gain under 4 meV more in the first or 8 meV in the second, and that gain is counted. One that runs out of steps may have up to 50 meV left. The size correction (after Kumagai and Oba) uses a static permittivity of 5.6 to 7.5 by axis. Of three sites it is on the one that is lowest at a charge of +1, by 0.19 and 1.38 eV in PBEsol. Its other charges were started only there, and on another site its levels may differ.", "VASP then ran HSE06 on three of the defect's structures and on the perfect cell, with the atoms held. Those are the states that were stable in r²SCAN or might become so, and the hybrid hasn't tested any other charge. The valence-band top is the perfect cell's highest level, moved by r²SCAN's step from its k-point to the true top, and the gap of 7.1 eV is HSE06's by our DFT code.", "As the Fermi level rises through the gap, the defect's charge goes from +1 to −1. (+1/−1) lies 4.93 eV above the valence-band top and 2.15 eV below the conduction-band bottom. It takes more than one electron at once (negative U), and there the charge 0 lies 0.60 eV higher.", "Counting from the valence-band top, the study from r²SCAN's energies, in the same gap, has (+1/−1) at 4.84 eV.", "At a charge of +1, it has 1 P at 1.54 Å, where O had 1 P at 1.48 Å. At a charge of −1, it has 1 Zn at 1.89 Å and 1 P at 2.21 Å, where O had 1 P at 1.48 Å and 1 Zn at 2.01 Å, and lies 1.3 Å off the site.", "HSE06 often makes so wide a gap too narrow, by a few tenths of an eV or, in the widest, by over 2 eV, so levels may lie further from one edge or both than is given, and one just inside the true gap may be missed."], "on_the_method": {"known_error": "Twenty donors' levels were 0.13 eV from measured ones on average, but the eight deeper than 0.1 eV were 0.3 off and the worst 1.2."}}, "run_times": {"this_property": ["Our DFT code, r²SCAN single point (18 atoms, 48 k-points): 9 s on 4 vCPUs (AMD EPYC).", "Our DFT code, HSE06 single point with band energies (18 atoms, 30 k-points, bands at 3 k-points): 57 s on 16 vCPUs (AMD EPYC).", "Our DFT code, r²SCAN single point with band energies (18 atoms, 90 k-points, bands at 4 k-points): 16 s on 4 vCPUs (AMD EPYC).", "Our DFT code, r²SCAN DFPT Γ-point phonons, permittivity and Born charges with their ground state (18 atoms, 48 k-points, further k-points of its own for the field's response): 29 s on 16 vCPUs (AMD EPYC).", "pydefect, finite-size charge corrections, 14 runs: 2 to 3 s each on 4 vCPUs (AMD EPYC), summing to 29 s.", "Its runs, timed or not, include those on the perfect crystal, and the semilocal search for the defect's structures."]}}